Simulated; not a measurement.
{"formula": "RbCaVBr6", "space_group": "P312", "property": "refractive index and optical absorption", "method": {"name": "r²SCAN+U+rVV10 by independent particles, moved to HSE06's gap, without excitons, local fields, phonons or spin–orbit coupling", "program": "dft", "known_error": "We have no test on magnets, and in our tests on 54 other crystals with direct gaps over 1.2 eV, it missed the refractive index measured below the gap by 3% on average."}, "notes": ["In a magnet one shift for all transitions is crude, and those within an ion's own shell, which colour many such crystals, are missing.", "The onsets share the error of HSE06's gap. In our tests on 44 magnetic insulators of 3d metals, HSE06 missed the measured gap, mostly an edge of absorption, by 0.7 eV on average, and was usually too wide.", "The remaining notes are on the crystal's structure and ground state.", "In our tests on five chlorides and bromides, the gap in r²SCAN with a U was up to 1.5 eV too narrow.", "r²SCAN+U+rVV10 can choose the wrong magnetic order, or give one to a crystal that really has none."], "caution": "Some of these results are doubtful; see the notes after them.", "structure": {"cell": {"a": 7.074, "c": 7.314}, "sites": [["Rb", "1a", 0, 0, 0], ["Ca", "1d", "1/3", "2/3", 0.5], ["V", "1f", "2/3", "1/3", 0.5], ["Br", "6l", 0.3795, 0.0332, 0.705]], "relaxed_in": "r²SCAN+U+rVV10 (U = 1 eV on V)", "starting_structure": "a calculated one from the Alexandria database"}, "values": {"refractive_index_at_long_wavelengths": 1.76, "electronic_permittivity": 3.1, "refractive_index_at_589_nm": 1.81, "refractive_index_at_589_nm_by_polarisation": {"across c": 1.82, "along c": 1.8}, "birefringence_at_long_wavelengths": 0.021, "birefringence_at_589_nm": 0.027, "abbe_number": 17, "onset_of_direct_absorption_at_1_per_μm_eV": 2.83, "onset_above_band_gap_eV": 0.16, "onset_of_direct_absorption_at_10_per_μm_eV": 4.03, "direct_absorption_at_589_nm_per_μm": 0, "efficiency_of_an_ideal_solar_cell_0.5_μm_thick_by_direct_absorption_percent": 4.9}, "ground_state": {"method": "r²SCAN+U+rVV10", "program": "dft", "energy_above_hull_meV_per_atom": 48, "magnetic_order": "ferromagnetic", "kind_of_order_is_decided_in_this_method": false}, "notes_on_the_results": {"notes": ["Every transition is moved up by 1.29 eV, which makes the least direct gap 2.75 eV, as in HSE06. The band gap in HSE06 is 2.67 eV, and without phonons nothing is absorbed between the two.", "The transition across r²SCAN+U+rVV10's least direct gap, at M, is forbidden or nearly so: its Kane energy 2|p|²/m is under 0.01 eV. No transition at that point up to 3.0 eV higher has a mean Kane energy of 1 eV.", "Some polarisation reaches 1 per μm at 2.80 eV, but from 3.07 to 3.25 eV none does, and only at 3.29 eV do they all. By axis, it is first reached at 2.80 eV across c and 3.26 eV along c. In between, the strongest absorption falls back to 0.00 per μm, at 3.19 eV.", "Up to 10 eV, the mean ε₂, smoothed by 0.1 eV, has 5 peaks, of which the lowest in energy and the most prominent are 0.50 at 3.4 eV, 2.0 at 5.2 eV, 2.6 at 6.5 eV and 2.9 at 7.8 eV.", "Sunlight (AM1.5G) offers 4.3 mA/cm² above the band gap of 2.67 eV, of which a film 500 nm thick on a mirror, with no reflection at its front, absorbs 2.3 by direct transitions. With only the radiative loss of a perfect absorber with that gap, a film's efficiency would be 4.9%.", "A weaker band lies below the main absorption, and the onset at 1 per μm may be either's.", "The remaining notes are on the crystal's structure and ground state.", "The magnetic order is undecided, since the lowest states are too close to rank with confidence. The spins lie 7.1 Å or more apart and hardly couple, so they would be paramagnetic at all but the lowest temperatures.", "The gap depends on the order: in r²SCAN+U+rVV10 and on the same k-points, another state, with opposed spins and no net moment, has a gap that is 0.06 eV wider."]}, "run_times": {"this_property": ["HSE06 single point with band energies (9 atoms, 3×3×3 k-mesh, bands at 4 k-points, spin-polarised): 50 s on 16 vCPUs (Intel Xeon).", "r²SCAN+U+rVV10 single point with independent-particle optics (9 atoms, 150 k-points, 75-point k-mesh for the optics, 103 bands, k·p interpolation between the k-points, spin-polarised): 29 s on 16 vCPUs (AMD EPYC).", "r²SCAN+U+rVV10 single point with independent-particle optics (9 atoms, 150 k-points, 1 k-point for the optics, 26 empty bands, spin-polarised): 59 s on 16 vCPUs (Intel Xeon).", "Together these used 37 vCPU-minutes."]}}